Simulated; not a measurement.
{"formula": "Ba2(OH)2ICl", "space_group": "P3m1", "property": "refractive index and optical absorption", "method": {"name": "r²SCAN with spin–orbit coupling, by independent particles, with the shift that would give HSE06's gap without the coupling, and without excitons, local fields or phonons", "program": "dft", "known_error": "In our tests it missed 15 measured gaps of compounds of Tl, Pb or Bi by 0.4 eV on average, mostly too low, and eight refractive indices were 4% too high."}, "notes": ["Each transition is smeared by 0.1 eV, which limits how well an onset is placed.", "The remaining notes are on the crystal's structure and ground state.", "The gap in r²SCAN is typically 20 to 30% too narrow, by our tests.", "With spin–orbit coupling a gap in r²SCAN is usually too narrow, so it needn't be nearer the real one than the gap without."], "structure": {"cell": {"a": 4.493, "c": 11.108}, "sites": [["Ba", "1a", 0, 0, 0], ["Ba", "1b", "1/3", "2/3", 0.4606], ["O", "1c", "2/3", "1/3", 0.4026], ["O", "1c", "2/3", "1/3", 0.9416], ["H", "1c", "2/3", "1/3", 0.3156], ["H", "1c", "2/3", "1/3", 0.8544], ["I", "1a", 0, 0, 0.6792], ["Cl", "1b", "1/3", "2/3", 0.174]], "relaxed_in": "r²SCAN", "starting_structure": "a calculated one from the Open Quantum Materials Database"}, "values": {"refractive_index_at_long_wavelengths": 1.74, "electronic_permittivity": 3.04, "refractive_index_at_589_nm": 1.77, "refractive_index_at_589_nm_by_polarisation": {"across c": 1.77, "along c": 1.79}, "birefringence_at_long_wavelengths": 0.024, "birefringence_at_589_nm": 0.025, "abbe_number": 34, "onset_of_direct_absorption_at_1_per_μm_eV": 5.2, "onset_above_band_gap_eV": 0.83, "onset_of_direct_absorption_at_10_per_μm_eV": 5.65, "direct_absorption_at_589_nm_per_μm": 0, "efficiency_of_an_ideal_solar_cell_0.5_μm_thick_by_direct_absorption_percent": 0.0}, "ground_state": {"method": "r²SCAN", "program": "dft", "energy_above_hull_meV_per_atom": 25, "magnetic_order": "none"}, "notes_on_the_results": {"notes": ["Every transition is moved up by 0.57 eV, which without the coupling would make the least direct gap 4.70 eV, as in HSE06. The coupling narrows r²SCAN's least direct gap by 0.32 eV, to 3.81 eV, which the shift makes 4.38 eV. It narrows r²SCAN's band gap by 0.32 eV, and the same change turns the 4.70 eV in HSE06 into 4.38 eV.", "Direct absorption that is under 1 per μm, but can still matter in a thick piece, begins at the least direct gap of 4.38 eV.", "Some polarisation reaches 1 per μm at 5.08 eV, and at 5.23 eV all of them do, a spread of 0.15 eV. By axis, it is first reached at 5.23 eV across c and 5.08 eV along c.", "Up to 11 eV, the mean ε₂, smoothed by 0.1 eV, has peaks of 4.6 at 7.4 eV, 4.2 at 8.4 eV and 3.2 at 10.4 eV.", "Without the coupling, by the same functional and shift, absorption would reach 1 per μm at 5.51 eV, which is 0.81 eV above its band gap of 4.70 eV; the spread between polarisations would be 0.28 eV; the index at 589 nm would be 1.77; the Abbe number would be 34.2; a film's efficiency would be 0.0%.", "The onsets share the error of HSE06's gap. In our tests on crystals other than halides to which it gave 4 to 6 eV, HSE06 missed 14 measured band gaps by 0.4 eV on average, nearly always too narrow, and 28 edges of absorption by as much, either way."]}, "run_times": {"this_property": ["r²SCAN single point (8 atoms, 50 k-points): 8 s on 4 vCPUs (Intel Xeon).", "HSE06 single point with band energies (8 atoms, 36 k-points, bands at 2 k-points): 39 s on 16 vCPUs (Intel Xeon).", "r²SCAN+SOC single point with band energies (8 atoms, 50 k-points, with a search for the band edges over many further k-points): 8 s on 16 vCPUs (Intel Xeon).", "r²SCAN+SOC single point with independent-particle optics (8 atoms, 72 k-points, 9,000-point k-mesh for the optics, 152 bands): 8.6 min on 16 vCPUs (Intel Xeon).", "r²SCAN single point with independent-particle optics (8 atoms, 72 k-points, 9,000-point k-mesh for the optics, 76 bands): 39 s on 16 vCPUs (AMD EPYC).", "r²SCAN single point with independent-particle optics (8 atoms, 144 k-points, 76 bands, k·p interpolation between the k-points): 45 s on 4 vCPUs (Intel Xeon).", "Together these used 2.7 vCPU-hours."]}}